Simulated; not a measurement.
{"formula": "Ta2Nb6W", "space_group": "P-1", "property": "plasma frequency and Fermi velocity", "method": {"name": "r²SCAN", "program": "The DFT code and BoltzTraP2 26.3.1", "known_error": "In our tests on 28 metals, its plasma frequencies missed the measured ones by 13% in the median and were mostly too high, most of all in the magnets Fe and FeSn, at 1.7 and 2.6 times the measured."}, "notes": ["The sums over the Fermi surface are at 300 K, without spin–orbit coupling. The plasma frequency is Drude's, unscreened. All electrons are taken to have one mean free path λ, which isn't calculated. Correlations that make electrons heavier are left out."], "caution": "Some of these results are doubtful; see the notes after them.", "values": {"plasma_frequency_eV": 6.55, "rms_fermi_velocity_1e5_m_per_s": 4.98, "resistivity_times_mean_free_path_1e-16_ohm_m2": 6.29, "lowest_plasma_frequency_eV": 6.29, "highest_plasma_frequency_eV": 6.75, "resistivity_times_mean_free_path_along_best_axis_1e-16_ohm_m2": 6.0, "resistivity_times_mean_free_path_along_worst_axis_1e-16_ohm_m2": 6.65}, "structure": {"cell": {"a": 2.85, "b": 7.148, "c": 8.06, "alpha": 79.01, "beta": 90.07, "gamma": 82.2}, "sites": [["Ta", "2i", 0.1212, 0.6663, 0.555], ["Nb", "2i", 0.225, 0.3301, 0.1099], ["Nb", "2i", 0.3446, 0.9987, 0.6701], ["Nb", "2i", 0.4373, 0.6723, 0.2196], ["W", "1a", 0, 0, 0]], "relaxed_in": "r²SCAN", "starting_structure": "a calculated one from the Alexandria database"}, "ground_state": {"method": "r²SCAN", "program": "dft", "energy_above_hull_meV_per_atom": 22, "magnetic_order": "none"}, "notes_on_the_results": {"notes": ["The plasma frequency is 6.75 eV at 19° from the normal to the ac plane, 6.60 at 10° from [101] and 6.29 at 31° from the normal to the bc plane, with a root mean square of 6.55. On their own k-mesh, these sums have 1.17 states per eV and atom at the Fermi level.", "The resistivity times λ is 6.00 × 10⁻¹⁶ Ω m² at 12° from [110], 6.25 at 18° from [1−11] and 6.65 at 25° from [10−1], with a harmonic mean of 6.29.", "These figures aren't quite converged: between the two densest k-meshes that were used, the lowest, the middle and the highest plasma frequency differ by 0.34, 0.26 and 0.27 eV, and their root mean square by 4%.", "A check of the slopes at some points suggests that the interpolation makes the plasma frequency about 5% too low."]}, "run_times": {"this_property": ["r²SCAN single point with band energies, 24 runs (9 atoms, 320 k-points): from 15 s (bands at 242 k-points) to 36 s (bands at 1,311 k-points) on 16 vCPUs (AMD EPYC), summing to 11 min.", "BoltzTraP2, band interpolation and Boltzmann transport, 3 runs (9 atoms): from 11 s (11 bands, 242 irreducible k-points) to 25 s (12 bands, 1,924 irreducible k-points) on 4 vCPUs (AMD EPYC), summing to 52 s.", "BoltzTraP2, band interpolation and Boltzmann transport, 2 runs (9 atoms, 12 bands): 2.2 min (5,475 irreducible k-points) and 12 min (15,733 irreducible k-points) on 32 vCPUs (AMD EPYC).", "Together these used 11 vCPU-hours."]}}